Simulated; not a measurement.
{"formula": "BaZn(CN2)2", "space_group": "Pbca", "property": "elastic stiffness", "method": {"name": "r²SCAN, from the stresses under strains of about 1% with the atoms relaxed, at 0 K", "program": "dft", "known_error": "In our tests of r²SCAN on semiconductors and insulators without moments, the bulk modulus was typically 6% from the measured one (167 crystals), and the shear modulus 4%, mostly too high (57)."}, "notes": ["The constants are the independent ones, in Voigt's notation, with x along a and y in the plane of a and b.", "The first three moduli are a polycrystal's, as Hill's means of Reuss's and Voigt's bounds, and they give the sound speeds and the Debye temperature. The hydrostatic bulk modulus is a single crystal's, in the limit of zero pressure. The minimum conductivity is Cahill's estimate of what vibrations alone would carry in the same solid fully disordered, at high temperature, and isn't the crystal's.", "An elastically stable crystal can still have unstable vibrations.", "The remaining notes are on the crystal's structure and ground state.", "The gap in r²SCAN is typically 20 to 30% too narrow, by our tests."], "values": {"bulk_modulus_GPa": 48.2, "shear_modulus_GPa": 20.7, "young_modulus_GPa": 54.3, "poisson_ratio": 0.31, "elastically_stable": true, "elastic_constants_GPa": {"C11": 48.8, "C12": 35.3, "C13": 39.0, "C22": 84.3, "C23": 42.3, "C33": 93.5, "C44": 26.0, "C55": 25.8, "C66": 20.1}, "density_g_per_cm3": 3.84, "hydrostatic_bulk_modulus_GPa": 45.2, "bulk_modulus_bounds_GPa": [45.2, 51.1], "shear_modulus_bounds_GPa": [19.7, 21.7], "universal_anisotropy_index": 0.65, "bulk_over_shear_modulus": 2.33, "young_moduli_along_x_y_z_GPa": [27.7, 55.6, 59.0], "linear_compressibilities_along_x_y_z_per_TPa": [15.7, 4.16, 2.28], "longitudinal_sound_speed_km_per_s": 4.44, "transverse_sound_speed_km_per_s": 2.32, "mean_sound_speed_km_per_s": 2.6, "debye_temperature_K": 312, "minimum_lattice_thermal_conductivity_W_per_m_K": 0.82}, "structure": {"cell": {"a": 6.882, "b": 11.915, "c": 11.934}, "sites": [["Ba", "8c", 0.0385, 0.1599, 0.1283], ["Zn", "8c", 0.2217, 0.5816, 0.8753], ["C", "8c", 0.0209, 0.1122, 0.4245], ["C", "8c", 0.0967, 0.6329, 0.6699], ["N", "8c", 0.0086, 0.5809, 0.5973], ["N", "8c", 0.0917, 0.6523, 0.0068], ["N", "8c", 0.132, 0.0763, 0.3519], ["N", "8c", 0.1861, 0.6841, 0.7428]], "relaxed_in": "r²SCAN", "starting_structure": "a measured one from the Crystallography Open Database"}, "ground_state": {"method": "r²SCAN", "program": "dft", "energy_above_hull_meV_per_atom": 0, "magnetic_order": "none"}, "run_times": {"this_property": ["r²SCAN relaxation in a fixed cell for the elastic constants, 4 runs (64 atoms, 24 k-points): from 30 s (6 steps) to 97 s (5 steps) on 16 vCPUs, summing to 3.3 min.", "r²SCAN relaxation in a fixed cell for the elastic constants, 2 runs (64 atoms, 24 k-points, 5 steps): 5 s each on one H100 GPU.", "r²SCAN relaxation in a fixed cell for the elastic constants (64 atoms, 24 k-points, 2 steps): 58 s on 4 vCPUs (Intel Xeon 6975P-C).", "Together these used 57 vCPU-minutes and 9 s of an H100."]}}